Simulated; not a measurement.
{"formula": "LuBiO3", "space_group": "Pnma", "property": "Seebeck coefficient against doping and temperature", "of": {"carriers": "holes"}, "method": {"name": "Boltzmann equation at a constant relaxation time, on HSE06's bands with spin–orbit coupling, as our own script fitted them to its levels and r²SCAN's", "program": "The DFT code and BoltzTraP2 26.3.1", "known_error": "In our only tests with gaps over 1 eV in r²SCAN, on three oxides and TiCoSb, whose gaps reach 2.2 eV, it fell short of all 14 measured coefficients, typically by a third. Our checks add no k-points between the lines that a note describes, so a value can occasionally be off by several times what they show, above all where many bands cross near an edge, as in a supercell."}, "notes": ["Each mass is that of one parabolic band with as many holes and the same conductivity or Seebeck coefficient.", "The values without an axis are for grains of all orientations side by side.", "While one sign of carrier conducts, the coefficient depends on how the relaxation time changes with energy, and not on its length. The second set of values has scattering in proportion to the density of states, which in doped crystals missed measurements by more, nearly always falling short, and sometimes had the wrong sign.", "Doping only moves the Fermi level in the static crystal's bands, which is crude at 10²¹ per cm³. Phonon drag and polarons are left out, and whether the crystal can be so doped or so heated isn't calculated.", "The remaining notes are on the crystal's structure and ground state.", "With spin–orbit coupling a gap in r²SCAN is usually too narrow, so it needn't be nearer the real one than the gap without."], "caution": "Some of these results are doubtful; see the notes after them.", "values": {"net_doping_per_cm3": [1e+18, 1e+19, 1e+20, 1e+21], "seebeck_coefficient_microvolt_per_K": {"300 K": [571, 374, 189, 68], "600 K": [676, 478, 285, 128], "900 K": [740, 542, 346, 168]}, "seebeck_coefficient_with_scattering_by_density_of_states_microvolt_per_K": {"300 K": [513, 317, 138, 17], "600 K": [605, 407, 214, 58], "900 K": [663, 464, 269, 96]}, "seebeck_coefficient_by_axis_microvolt_per_K": {"a": {"300 K": [572, 376, 195, 92], "600 K": [702, 505, 313, 157], "900 K": [770, 572, 376, 192]}, "b": {"300 K": [584, 387, 202, 70], "600 K": [687, 490, 295, 129], "900 K": [746, 547, 351, 168]}, "c": {"300 K": [562, 365, 177, 42], "600 K": [648, 450, 255, 93], "900 K": [704, 506, 310, 134]}}, "conductivity_over_relaxation_time_1e18_per_ohm_m_s": {"300 K": [0.015, 0.15, 1.5, 12], "600 K": [0.014, 0.14, 1.3, 12], "900 K": [0.012, 0.12, 1.2, 10]}, "conductivity_over_relaxation_time_by_axis_1e18_per_ohm_m_s": {"a": {"300 K": [0.012, 0.12, 1.2, 12], "600 K": [0.012, 0.12, 1.2, 12], "900 K": [0.012, 0.12, 1.2, 12]}, "b": {"300 K": [0.013, 0.13, 1.3, 13], "600 K": [0.013, 0.13, 1.3, 12], "900 K": [0.011, 0.11, 1.1, 10]}, "c": {"300 K": [0.021, 0.21, 2.0, 12], "600 K": [0.016, 0.16, 1.5, 11], "900 K": [0.012, 0.12, 1.2, 8.8]}}, "fermi_level_below_the_valence_band_top_eV": {"300 K": [-0.11, -0.05, 0.03, 0.17], "600 K": [-0.27, -0.15, -0.03, 0.14], "900 K": [-0.47, -0.29, -0.11, 0.11]}, "conductivity_mass_in_electron_masses": {"300 K": [1.8, 1.8, 1.9, 2.3], "600 K": [2.1, 2.1, 2.1, 2.4], "900 K": [2.4, 2.4, 2.4, 2.7]}, "seebeck_mass_in_electron_masses": {"300 K": [1.8, 1.8, 1.9, 2.3], "600 K": [2.1, 2.1, 2.1, 2.4], "900 K": [2.2, 2.2, 2.3, 2.4]}, "highest_power_factor_over_relaxation_time_1e10_W_per_m_K2_s": {"300 K": 5.8, "600 K": 19, "900 K": 29}, "doping_at_that_power_factor_per_cm3": {"300 K": 2e+20, "600 K": 1e+21, "900 K": 1e+21}, "seebeck_coefficient_at_that_power_factor_microvolt_per_K": {"300 K": 133, "600 K": 128, "900 K": 168}, "gap_of_these_bands_eV": 3.53}, "structure": {"cell": {"a": 6.122, "b": 8.282, "c": 5.683}, "sites": [["Lu", "4a", 0, 0, 0], ["Bi", "4c", 0.0333, 0.25, 0.4878], ["O", "4c", 0.4538, 0.25, 0.639], ["O", "8d", 0.1828, 0.5635, 0.669]], "relaxed_in": "r²SCAN", "starting_structure": "a calculated one from the Open Quantum Materials Database"}, "ground_state": {"method": "r²SCAN", "program": "dft", "energy_above_hull_meV_per_atom": 36, "magnetic_order": "none"}, "notes_on_the_results": {"notes": ["The bands are r²SCAN's, corrected by a fit to HSE06's own levels at 50 k-points. Near the edges the fit misses a point that is left out of it by about 9 meV, on average.", "The bands have a gap of 3.53 eV, against a gap of 2.88 eV in r²SCAN with spin–orbit coupling.", "Within 0.3 eV of their top, the valence bands have maxima at Γ (one valley).", "The sums count the calculated bands' states within 1.2 eV of the band edges, with BoltzTraP2's limit on the Fermi function's argument (fd._FD_XMAX) set to 60. For the second set, our script finds the mean squared velocity at each energy in bins of 0.005 meV, on up to eight randomly shifted k-meshes.", "BoltzTraP2 interpolated the bands from 351 k-points that symmetry leaves distinct, and misses further points near the edges by about 2 meV. The crystal's lattice planes lie up to 8.3 Å apart, so each k-point near a band edge was put on a line of 16 across the zone, at right angles to those planes. As a check, the sums were repeated with lines of half as many, and with a Fourier series that is smoother from one line to the next, each time with other random shifts. That changes the given tables of Seebeck coefficients and conductivities by 2% or less, with a coefficient's size taken as at least 86 μV/K and at most 500.", "The highest power factor is sought among the dopings of 10¹⁷ to 10²¹ per cm³ that give the coefficient the carriers' own sign, and leave the Fermi level within 0.5 eV of the gap. At 600 and 900 K it is still rising at one of those limits.", "The remaining notes are on the crystal's structure and ground state.", "Without spin–orbit coupling, a wide gap in r²SCAN of an oxide of Bi is typically within about 10% of the measured edge of absorption."]}, "run_times": {"this_property": ["r²SCAN+SOC single point with band energies, 5 runs (20 atoms, 36 k-points): from 17 s (bands at 8 k-points) to 51 s (bands at 63 k-points) on 16 vCPUs (AMD EPYC), summing to 2.9 min.", "Gaussian-process model of a hybrid's correction to the bands, 4 runs: 1 to 2 s each on 4 vCPUs (AMD EPYC), summing to 6 s.", "HSE06+SOC single point with band energies, 7 runs (20 atoms, 18 k-points, bands at 6 k-points, light settings): 61 to 74 s each on 32 vCPUs (AMD EPYC), summing to 7.7 min.", "r²SCAN+SOC single point with band energies, 4 runs (20 atoms, 36 k-points): from 36 s (bands at 56 k-points) to 1.7 min (bands at 57 k-points) on 16 vCPUs (Intel Xeon), summing to 3.8 min.", "BoltzTraP2, band interpolation and Boltzmann transport, 3 runs (20 atoms, 8 bands): from 11 s to 14 s (both of those: 351 irreducible k-points) on 4 vCPUs (AMD EPYC), summing to 38 s.", "BoltzTraP2, band interpolation and search for valleys (20 atoms, 8 bands, 132 irreducible k-points): 3 s on 4 vCPUs (AMD EPYC).", "Together these used 5.9 vCPU-hours."]}}